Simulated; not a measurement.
{"formula": "Sr3MgPtO6", "space_group": "R-3c", "property": "refractive index and optical absorption", "method": {"name": "r²SCAN by independent particles, moved to HSE06's gap, without excitons, local fields, phonons or spin–orbit coupling", "program": "dft", "known_error": "In our tests on 54 crystals with direct gaps over 1.2 eV, it missed the refractive index measured below the gap by 3% on average, while Abbe numbers were about a quarter too high, and absorption near the edge was often only half the measured."}, "notes": ["If p, d or f levels of Pt form a band edge, spin–orbit coupling mixes them, which can brighten a weak or forbidden transition, though not one that parity forbids, and can shrink the spread between polarisations.", "If this gap lies between the filled and the empty d levels of Pt, excitations within that shell can absorb light far below it.", "The onsets share the error of HSE06's gap. We have no test on such crystals, and in our tests on nine compounds of Pd, Pt or Ir without moments, none an oxide, fluoride or chloride, HSE06 missed the measured gap by 0.3 eV on average, either way.", "The remaining notes are on the crystal's structure and ground state.", "In our tests on compounds of Rh, Ir, Pd, Pt or Au with oxygen or a halogen, the gap in r²SCAN was typically 30 to 50% narrower than HSE06's, which may itself be too wide."], "caution": "Some of these results are doubtful; see the notes after them.", "structure": {"cell": {"a": 9.636, "c": 11.113}, "sites": [["Sr", "18e", 0.3654, 0, 0.25], ["Mg", "6a", 0, 0, 0.25], ["Pt", "6b", 0, 0, 0], ["O", "36f", 0.0212, 0.1724, 0.3841]], "relaxed_in": "r²SCAN", "starting_structure": "a measured one from the Crystallography Open Database"}, "values": {"refractive_index_at_long_wavelengths": 2.0, "electronic_permittivity": 4.02, "refractive_index_at_589_nm": 2.05, "refractive_index_at_589_nm_by_polarisation": {"across c": 2.02, "along c": 2.1}, "birefringence_at_long_wavelengths": 0.064, "birefringence_at_589_nm": 0.072, "abbe_number": 32, "onset_of_direct_absorption_at_1_per_μm_eV": 4.64, "onset_above_band_gap_eV": 0.15, "onset_of_direct_absorption_at_10_per_μm_eV": 4.9, "direct_absorption_at_589_nm_per_μm": 0, "efficiency_of_an_ideal_solar_cell_0.5_μm_thick_by_direct_absorption_percent": 0.0}, "ground_state": {"method": "r²SCAN", "program": "dft", "energy_above_hull_meV_per_atom": 0, "magnetic_order": "none"}, "notes_on_the_results": {"notes": ["Every transition is moved up by 1.34 eV, which makes the least direct gap 4.51 eV, as in HSE06. That is also its band gap, to within 0.02 eV.", "The transition across r²SCAN's least direct gap, at Γ, is forbidden or nearly so: its Kane energy 2|p|²/m is under 0.01 eV. The first transition at that point whose mean Kane energy is 1 eV or more lies 1.23 eV higher.", "Some polarisation reaches 1 per μm at 4.62 eV, and at 4.71 eV all of them do, a spread of 0.08 eV. By axis, it is first reached at 4.62 eV across c and 4.71 eV along c.", "Up to 12 eV, the mean ε₂, smoothed, has peaks of 1.0 at 5.0 eV, 5.3 at 6.1 eV, 6.7 at 7.7 eV and 3.9 at 10.1 eV.", "Spin–orbit coupling, which is left out, narrows the least direct gap by 0.07 eV, and may move the onsets by as much."]}, "run_times": {"this_property": ["HSE06 single point with band energies (22 atoms, 3×3×3 k-mesh, bands at 3 k-points): 71 s on 16 vCPUs (Intel Xeon).", "r²SCAN single point with independent-particle optics, 2 runs (22 atoms, 54 k-points): 15 s (1 k-point for the optics, 75 empty bands) and 7.9 min (105 empty bands) on 4 vCPUs (AMD EPYC).", "Together these used 52 vCPU-minutes."]}}